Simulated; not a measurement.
{"formula": "Hf2CN", "space_group": "P4/mmm", "property": "relaxed structure and formation energy", "method": {"name": "r²SCAN", "program": "dft", "known_error": "On compounds other than oxides and halides in our tests, it missed measured formation enthalpies by 0.06 eV per atom and volumes by 1.6% on average. Its competing phases and elements may have used one too. Put on one zero, their energies agreed within 0.13 meV per atom in nine of ten, but about one magnetic run in fifty ended in another state."}, "notes": ["A learned potential took the relaxation's first steps, and DFT finished it. No distortion of lower symmetry was looked for, except any that an order of spins or orbitals brings, so the crystal may be unstable against one.", "The values with spin–orbit coupling rest on a further run, with no atom moved. All the others leave it out.", "The hull is built from a list of measured and predicted phases of these elements, in the same method. Most of those were relaxed by a learned potential and then loosely by DFT, which in a few left the potential's cell as it was.", "In our tests the cohesive energies of 22 transition metals missed by 0.4 eV per atom on average, and a compound carries its elements' errors in proportion.", "The states at the Fermi level are averaged over about 0.1 eV.", "A label such as Hf1 counts that element's sites, in the structure's order.", "The formation energy is relative to hcp Hf, graphite and N₂ molecules."], "caution": "Some of these results are doubtful; see the notes after them.", "values": {"formation_energy_eV_per_atom": -1.556, "energy_above_hull_meV_per_atom": 12, "cohesive_energy_eV_per_atom": 7.84, "band_gap_eV": 0.0, "states_at_fermi_level_per_eV_per_atom": 0.21, "unenhanced_sommerfeld_coefficient_mJ_per_K2_per_mol_of_atoms": 0.49, "density_g_per_cm3": 13.22, "volume_Å3_per_atom": 12.03, "magnetic_order": "none", "formation_energy_with_spin_orbit_eV_per_atom": -1.553, "band_gap_with_spin_orbit_eV": 0.0, "states_at_fermi_level_with_spin_orbit_per_eV_per_atom": 0.21, "dimensions_of_bonding": 3, "is_polar": false, "nearest_neighbours_Å": {"Hf–C": 2.29, "Hf–N": 2.29}, "neighbours": {"Hf1": "2 C at 2.29 Å, 4 N at 2.29 Å and 12 Hf at 3.24 Å [HfC₂N₄ octahedron]", "Hf2": "2 N at 2.29 Å, 4 C at 2.29 Å and 12 Hf at 3.24 Å [HfN₂C₄ octahedron]", "C": "6 Hf at 2.29 Å", "N": "6 Hf at 2.29 Å"}, "lowest_mixture_of_other_formulas": [{"formula": "Hf3CN2", "space_group": "Immm", "share_of_atoms": 0.5, "formation_energy_eV_per_atom": -1.683, "structure_is_from": "Alexandria"}, {"formula": "Hf3C2N", "space_group": "Immm", "share_of_atoms": 0.5, "formation_energy_eV_per_atom": -1.428, "structure_is_from": "Alexandria"}], "energy_above_that_mixture_meV_per_atom": -1}, "structure": {"cell": {"a": 3.242, "c": 4.579}, "sites": [["Hf", "1a", 0, 0, 0], ["Hf", "1d", 0.5, 0.5, 0.5], ["C", "1b", 0, 0, 0.5], ["N", "1c", 0.5, 0.5, 0]], "relaxed_in": "r²SCAN", "before_relaxation": {"source": "a calculated one from the Open Quantum Materials Database", "space_group": "P4/mmm", "cell": {"a": 3.244, "c": 4.585}, "sites": [["Hf", "1a", 0, 0, 0], ["Hf", "1d", 0.5, 0.5, 0.5], ["C", "1b", 0, 0, 0.5], ["N", "1c", 0.5, 0.5, 0]]}}, "notes_on_the_results": {"notes": ["The crystal lies 12 meV per atom above another structure of this formula, one from our own calculations in space group I4_1/amd. That structure has a formation energy of −1.568 eV per atom and 12.0 Å³ per atom, and is listed with 8 atoms in its primitive cell. On its own mesh of k-points, that structure's gap is zero in r²SCAN.", "The relaxed crystal is itself among the listed phases, one from OQMD.", "No lower state came from starting with parallel spins."]}, "run_times": {"relaxation_and_ground_state": ["The learned potential PET-MAD, first guess at the structure, which DFT may not use (4 atoms): 15 s on 4 vCPUs (AMD EPYC).", "r²SCAN single point, 4 runs (4 atoms): from 5 s (640 k-points, light settings) to 7 s (640 k-points, spin-polarised, light settings) on 4 vCPUs (AMD EPYC), summing to 26 s.", "r²SCAN relaxation (4 atoms, 768 k-points, 5 steps): 7 s on 4 vCPUs (AMD EPYC).", "r²SCAN relaxation (4 atoms, 4,356 k-points, 5 steps): 12 s on 16 vCPUs (AMD EPYC).", "r²SCAN single point with band energies (4 atoms, 864 k-points, bands at 356 k-points): 10 s on 4 vCPUs (AMD EPYC).", "r²SCAN single point with density of states (4 atoms, 2,916 k-points): 12 s on 4 vCPUs (AMD EPYC).", "r²SCAN+SOC single point with density of states (4 atoms, 2,916 k-points): 16 s on 16 vCPUs (AMD EPYC).", "Together these used 12 vCPU-minutes."]}}